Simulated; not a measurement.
{"formula": "Y2Pd9Sb", "space_group": "P4/mmm", "property": "Mössbauer parameters", "of": {"nucleus": "121Sb"}, "method": {"name": "r²SCAN", "program": "dft", "known_error": "In our tests its isomer shifts missed 16 measured ones by 0.5 mm/s on average, and its quadrupole couplings missed 83 measured ones of various elements, three of them Sb's, by 10% in the median."}, "notes": ["The parameters are for atoms at rest. Velocities are for the γ ray of 37.13 keV. The coupling is eQVzz, for the ground level's tabulated quadrupole moment Q of −543 mb (Stone, IAEA, INDC(NDS)-0833, 2021).", "The isomer shift is against InSb, from the density at the nucleus by a straight line that is fitted to the measured shifts of 16 sites. In our tests that line put InSb itself at +0.47 mm/s, and not at zero. How well it ranks similar crystals hasn't been tested.", "Spin–orbit coupling is left out, which can move the gradients at and beside Sb. In our tests it moved some heavy elements' by next to nothing, and Bi's in Bi₂Se₃ by over half."], "caution": "Some of these results are doubtful; see the notes after them.", "values": {"sites": {"Sb": {"isomer_shift_mm_per_s": 0.43, "quadrupole_coupling_mm_per_s": -0.3, "Vzz_1e21_V_per_m2": 0.69, "asymmetry": 0, "Vzz_axis": "along c"}}}, "structure": {"cell": {"a": 4.076, "c": 12.163}, "sites": [["Y", "2g", 0, 0, 0.3333], ["Pd", "1c", 0.5, 0.5, 0], ["Pd", "2e", 0, 0.5, 0.5], ["Pd", "2h", 0.5, 0.5, 0.3274], ["Pd", "4i", 0, 0.5, 0.159], ["Sb", "1a", 0, 0, 0]], "relaxed_in": "r²SCAN", "starting_structure": "a calculated one from the Alexandria database"}, "ground_state": {"method": "r²SCAN", "program": "dft", "energy_above_hull_meV_per_atom": 12, "magnetic_order": "none"}, "notes_on_the_results": {"notes": ["At Sb, a coarser mesh of k-points changes the quadrupole coupling by 0.02 mm/s.", "By Löwdin's projections, Sb's valence shell holds 1.62 s and 3.09 p electrons, of which the p orbital along the axis of Vzz holds 1.02 electrons, and the two across it 1.03 each on average. These counts move charge from anions to cations, so they compare only between sites with like neighbours, and to about 0.03 electron. In our tests an imbalance of under 0.2 electron followed the gradient poorly. In a few test crystals an s electron was worth about −19 mm/s of shift, and a p electron +1."]}, "run_times": {"this_property": ["r²SCAN single point with electric field gradients (12 atoms, 968 k-points): 14 s on 16 vCPUs (AMD EPYC).", "r²SCAN single point with electric field gradients (12 atoms, 432 k-points): 27 s on 4 vCPUs (AMD EPYC).", "r²SCAN single point (12 atoms, 432 k-points): 30 s on 4 vCPUs (AMD EPYC).", "Together these used 7.5 vCPU-minutes."]}}